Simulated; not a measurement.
{"formula": "Ba5CrN5", "space_group": "C2/m", "property": "surface energy and band edges", "of": {"face": "(0 0 1)", "termination": "Ba, with N at 0.64 Å beneath it as cut"}, "method": {"name": "r²SCAN+rVV10 on a slab, with HSE06 for the band edges that are marked so", "program": "dft", "known_error": "In our tests on ten faces, ionisation energies were on average 0.4 eV off in HSE06 and 0.8 in r²SCAN, and up to 1.1 and 1.7 too low (MgO), and seven faces' affinities 0.3 and 0.4 eV off on average, and up to 0.9 and 1.2; the surface energy is untested."}, "notes": ["The band edges given are the crystal's own.", "The surface stress is rough: in our test on one face of a metal, it went from 0.8 to 1.9 N/m with the mesh and the thickness.", "The cut breaks 3.3 Ba–N (2.74 Å) bonds per nm², for the two new faces together.", "The slab is bare and stoichiometric. A learned potential (PET-OMat) chose its cut and starting positions, from which r²SCAN+rVV10 relaxed it, with its middle held. A reconstruction may have been missed."], "caution": "Some of these results are doubtful; see the notes after them.", "structure": {"cell": {"a": 10.524, "b": 11.676, "c": 9.368, "beta": 111.1}, "sites": [["Ba", "4i", 0.0758, 0, 0.2019], ["Ba", "4i", 0.3363, 0, 0.0065], ["Ba", "4i", 0.3873, 0, 0.6157], ["Ba", "8j", 0.1705, 0.2647, 0.7562], ["Cr", "4g", 0, 0.2424, 0], ["N", "4i", 0.3496, 0, 0.3111], ["N", "8j", 0.0589, 0.3281, 0.1622], ["N", "8j", 0.1299, 0.1535, 0.9922]], "relaxed_in": "r²SCAN+rVV10", "starting_structure": "a calculated one from the Materials Project", "slab": {"atoms": 66, "thickness_A": 26.2, "surface_cell": {"a": 7.86, "b": 7.86, "gamma": 95.9}}}, "values": {"surface_energy_J_per_m2": 0.37, "ionisation_energy_eV": 2.58, "electron_affinity_eV": 2.37, "ionisation_energy_hse06_eV": 2.65, "electron_affinity_hse06_eV": 2.2, "work_function_eV": 2.4, "gap_at_face_eV": 0.0, "tensile_surface_stress_averaged_over_directions_N_per_m": 0.0, "outer_atoms_move_out_from_slab_middle_A": {"Ba": -0.08}}, "ground_state": {"method": "r²SCAN+rVV10", "program": "dft", "energy_above_hull_meV_per_atom": 0, "magnetic_order": "none"}, "notes_on_the_results": {"notes": ["The face has states of its own at the Fermi level. Moments or a larger reconstruction could open a gap and lower the energy.", "HSE06 was run on a mesh that is coarse for a slab with no gap, so its band edges are less sure.", "The remaining notes are on the crystal's structure and ground state.", "In r²SCAN+rVV10, a gap as narrow as this crystal's is often half the real one, or less."]}, "run_times": {"this_property": ["The learned potential PET-OMat, first guess at the structure, which DFT may not use (22 atoms): 11 s on 4 vCPUs (AMD EPYC).", "The learned potential PET-OMat, screening and relaxations of candidate slabs, 3 runs (at most 128 atoms): from 2.3 min (1 face) to 7.5 min (14 faces) on 16 vCPUs (AMD EPYC), summing to 13 min.", "r²SCAN+rVV10 relaxation in a fixed cell, 9 runs (cell with vacuum): from 32 s (44 atoms, 9 k-points, 5 steps) to 2.2 min (66 atoms, 20 k-points, 6 steps) on 16 vCPUs, summing to 10 min.", "r²SCAN+rVV10 single point, 12 runs: from 14 s (44 atoms, 9 k-points, cell with vacuum) to 2.6 min (66 atoms, 42 k-points, cell with vacuum) on 16 vCPUs (AMD EPYC), summing to 14 min.", "HSE06 single point with band energies, 4 runs (22 atoms, 45 k-points): from 36 s (bands at 3 k-points) to 41 s (bands at 17 k-points) on 32 vCPUs (AMD EPYC), summing to 2.5 min.", "HSE06 single point (22 atoms, 45 k-points): 27 s on 32 vCPUs (AMD EPYC).", "HSE06 single point, 3 runs (44 atoms, cell with vacuum): from 99 s to 2.6 min (both of those: 9 k-points) on 16 vCPUs (AMD EPYC), summing to 6.2 min.", "r²SCAN+rVV10 single point with band energies (22 atoms, 45 k-points, bands at 1 k-point): 10 s on 16 vCPUs (AMD EPYC).", "Together these used 13 vCPU-hours.", "These runs were for 3 cuts of its faces together."]}}